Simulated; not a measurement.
{"series": "Wet etching by water, with 2 further water molecules: In(OH)₂(H₂O) bound to an element of group V", "what_changes": "the group that leaves", "about": "These values are gathered from the members' own records, and the series may have further members that aren't given here. A pair of members is compared in the methods that have both. The methods disagree on it if two put it in opposite orders, each by more than any stated margin, and it's otherwise too close to tell if one is within that margin. Signs are counted likewise. A percentage is null where the mean size is within the margin. Agreement between methods doesn't show that they're right.", "quantities": [{"quantity": "the free-energy barrier at 25 °C, in kJ/mol, as the largest rise from the separate reactants, their complex or an intermediate", "methods_and_checks": ["Each cluster is a free molecule, whose name gives the bond that breaks after a dash, or as atoms 1 and 2 of its SMILES, and one step's rate isn't a film's etch rate. The functionals' values are def2-TZVPD single points by PySCF 2.15.1, in SMD water unless another continuum is named, on B3LYP-D4's structures, which a learned potential proposed, and with B3LYP-D4's vibrations. Any CCSD(T) is Psi4 1.11's DLPNO, with MP2's correction to the basis limit and ωB97M-V's solvation. The separate reactants are the cluster alone, and the etchant with its waters, each at 1 mol/L but for water, which is pure. Every method's barrier is along the path whose top is the lowest found by ωB97M-V, though it may start from a minimum beside that path, and every method's highest free energy is on that same path, which needn't be the lowest by the other methods. These calculations missed their check against measurements. ωB97M-V's barriers are 13 kJ/mol (17%) off on average for molecules in water, and order 49 of 53 clearly different pairs rightly, but its differences are about as far off as the measured ones are large. Against films' etch rates it's 27 kJ/mol (30%) off for Si, Ge and their compounds, and 44 (54%) too low for metals' oxides. It orders only 24 of 35 clear pairs of films rightly, and wrongly makes nitride faster than silica in dilute HF, and Ge slower than Si in H₂O₂.", "A metal starts with at most four neighbours here, fewer than it has in many solids, and so may react far more easily than its film. Its levels include its uptake of water, which is taken to be fast, so they aren't like for like with a nonmetal's. It can take up only the case's own few waters, which it shares with any second metal, so it may still have too few."], "members": [{"member": "In(OH)₂(H₂O)–PH₂", "note": "Hydrolysis.", "ωB97M-V": 95.0, "PBE0-D3(BJ)": 83.4, "r²SCAN-D4": 79.4, "LC-ωPBE-D3(BJ)": 78.4, "CCSD(T)": 100.7, "ωB97M-V in C-PCM": 98.3}, {"member": "In(OH)₂(H₂O)–AsH₂", "note": "Hydrolysis.", "ωB97M-V": 105.1, "PBE0-D3(BJ)": 96.7, "r²SCAN-D4": 93.4, "LC-ωPBE-D3(BJ)": 88.0, "ωB97M-V in C-PCM": 123.2}], "agreement": {"margin": 4.0, "all methods": {"on_each_member's_sign": {"agree": 2, "disagree": 0}, "on_each_pair's_order": {"agree": 1, "disagree": 0}}, "PBE0-D3(BJ) against ωB97M-V": {"on_each_member's_sign": {"agree": 2, "disagree": 0}, "on_each_pair's_order": {"agree": 1, "disagree": 0}, "mean_difference": -10.0, "mean_absolute_difference_as_percent_of_the_mean_size": 10.0, "mean_absolute_difference_in_changes_between_members_as_percent_of_their_mean_size": 31.7}, "r²SCAN-D4 against ωB97M-V": {"on_each_member's_sign": {"agree": 2, "disagree": 0}, "on_each_pair's_order": {"agree": 1, "disagree": 0}, "mean_difference": -13.6, "mean_absolute_difference_as_percent_of_the_mean_size": 13.6, "mean_absolute_difference_in_changes_between_members_as_percent_of_their_mean_size": 38.6}, "LC-ωPBE-D3(BJ) against ωB97M-V": {"on_each_member's_sign": {"agree": 2, "disagree": 0}, "on_each_pair's_order": {"agree": 1, "disagree": 0}, "mean_difference": -16.8, "mean_absolute_difference_as_percent_of_the_mean_size": 16.8, "mean_absolute_difference_in_changes_between_members_as_percent_of_their_mean_size": 5.0}, "ωB97M-V in C-PCM against ωB97M-V": {"on_each_member's_sign": {"agree": 2, "disagree": 0}, "on_each_pair's_order": {"agree": 1, "disagree": 0}, "mean_difference": 10.7, "mean_absolute_difference_as_percent_of_the_mean_size": 10.7, "mean_absolute_difference_in_changes_between_members_as_percent_of_their_mean_size": 146.5}}}, {"quantity": "the path's highest free energy above the separate reactants at 25 °C, in kJ/mol", "methods_and_checks": ["Each cluster is a free molecule, whose name gives the bond that breaks after a dash, or as atoms 1 and 2 of its SMILES, and one step's rate isn't a film's etch rate. The functionals' values are def2-TZVPD single points by PySCF 2.15.1, in SMD water unless another continuum is named, on B3LYP-D4's structures, which a learned potential proposed, and with B3LYP-D4's vibrations. Any CCSD(T) is Psi4 1.11's DLPNO, with MP2's correction to the basis limit and ωB97M-V's solvation. The separate reactants are the cluster alone, and the etchant with its waters, each at 1 mol/L but for water, which is pure. Every method's barrier is along the path whose top is the lowest found by ωB97M-V, though it may start from a minimum beside that path, and every method's highest free energy is on that same path, which needn't be the lowest by the other methods. These calculations missed their check against measurements. ωB97M-V's barriers are 13 kJ/mol (17%) off on average for molecules in water, and order 49 of 53 clearly different pairs rightly, but its differences are about as far off as the measured ones are large. Against films' etch rates it's 27 kJ/mol (30%) off for Si, Ge and their compounds, and 44 (54%) too low for metals' oxides. It orders only 24 of 35 clear pairs of films rightly, and wrongly makes nitride faster than silica in dilute HF, and Ge slower than Si in H₂O₂.", "A metal starts with at most four neighbours here, fewer than it has in many solids, and so may react far more easily than its film. Its levels include its uptake of water, which is taken to be fast, so they aren't like for like with a nonmetal's. It can take up only the case's own few waters, which it shares with any second metal, so it may still have too few."], "members": [{"member": "In(OH)₂(H₂O)–PH₂", "ωB97M-V": 95.0, "PBE0-D3(BJ)": 72.6, "r²SCAN-D4": 66.6, "LC-ωPBE-D3(BJ)": 78.0, "CCSD(T)": 100.7, "ωB97M-V in C-PCM": 84.5}, {"member": "In(OH)₂(H₂O)–AsH₂", "ωB97M-V": 102.6, "PBE0-D3(BJ)": 83.5, "r²SCAN-D4": 78.1, "LC-ωPBE-D3(BJ)": 85.2, "ωB97M-V in C-PCM": 106.4}], "agreement": {"margin": 4.0, "all methods": {"on_each_member's_sign": {"agree": 2, "disagree": 0}, "on_each_pair's_order": {"agree": 1, "disagree": 0}}, "PBE0-D3(BJ) against ωB97M-V": {"on_each_member's_sign": {"agree": 2, "disagree": 0}, "on_each_pair's_order": {"agree": 1, "disagree": 0}, "mean_difference": -20.8, "mean_absolute_difference_as_percent_of_the_mean_size": 21.0, "mean_absolute_difference_in_changes_between_members_as_percent_of_their_mean_size": 43.4}, "r²SCAN-D4 against ωB97M-V": {"on_each_member's_sign": {"agree": 2, "disagree": 0}, "on_each_pair's_order": {"agree": 1, "disagree": 0}, "mean_difference": -26.5, "mean_absolute_difference_as_percent_of_the_mean_size": 26.8, "mean_absolute_difference_in_changes_between_members_as_percent_of_their_mean_size": 51.3}, "LC-ωPBE-D3(BJ) against ωB97M-V": {"on_each_member's_sign": {"agree": 2, "disagree": 0}, "on_each_pair's_order": {"agree": 1, "disagree": 0}, "mean_difference": -17.2, "mean_absolute_difference_as_percent_of_the_mean_size": 17.4, "mean_absolute_difference_in_changes_between_members_as_percent_of_their_mean_size": 5.3}, "ωB97M-V in C-PCM against ωB97M-V": {"on_each_member's_sign": {"agree": 2, "disagree": 0}, "on_each_pair's_order": {"agree": 1, "disagree": 0}, "mean_difference": -3.35, "mean_absolute_difference_as_percent_of_the_mean_size": 7.2, "mean_absolute_difference_in_changes_between_members_as_percent_of_their_mean_size": 188.2}}}, {"quantity": "the free energy of the whole reaction with the neutral reagent, between separate molecules with no explicit water at 25 °C, in kJ/mol", "methods_and_checks": ["Each cluster is a free molecule, whose name gives the bond that breaks after a dash, or as atoms 1 and 2 of its SMILES, and one step's rate isn't a film's etch rate. The functionals' values are def2-TZVPD single points by PySCF 2.15.1, in SMD water unless another continuum is named, on B3LYP-D4's structures, which a learned potential proposed, and with B3LYP-D4's vibrations. Any CCSD(T) is Psi4 1.11's DLPNO, with MP2's correction to the basis limit and ωB97M-V's solvation. The separate reactants are the cluster alone, and the etchant with its waters, each at 1 mol/L but for water, which is pure.", "Against eight measured equilibria, ωB97M-V's net reactions are 28 kJ/mol (109%) too favourable for the four in which HF replaces a borate's OH, and 6 (47%) off on average for the rest."], "members": [{"member": "In(OH)₂(H₂O)–PH₂", "ωB97M-V": 22.1, "PBE0-D3(BJ)": 33.1, "r²SCAN-D4": 24.9, "LC-ωPBE-D3(BJ)": 20.2, "CCSD(T)": 21.9, "ωB97M-V in C-PCM": 24.3}, {"member": "In(OH)₂(H₂O)–AsH₂", "ωB97M-V": 39.3, "PBE0-D3(BJ)": 50.1, "r²SCAN-D4": 41.3, "LC-ωPBE-D3(BJ)": 35.0, "CCSD(T)": 39.5, "ωB97M-V in C-PCM": 41.1}], "agreement": {"margin": 4.0, "all methods": {"on_each_member's_sign": {"agree": 2, "disagree": 0}, "on_each_pair's_order": {"agree": 1, "disagree": 0}}, "PBE0-D3(BJ) against ωB97M-V": {"on_each_member's_sign": {"agree": 2, "disagree": 0}, "on_each_pair's_order": {"agree": 1, "disagree": 0}, "mean_difference": 10.9, "mean_absolute_difference_as_percent_of_the_mean_size": 35.5, "mean_absolute_difference_in_changes_between_members_as_percent_of_their_mean_size": 1.2}, "r²SCAN-D4 against ωB97M-V": {"on_each_member's_sign": {"agree": 2, "disagree": 0}, "on_each_pair's_order": {"agree": 1, "disagree": 0}, "mean_difference": 2.4, "mean_absolute_difference_as_percent_of_the_mean_size": 7.8, "mean_absolute_difference_in_changes_between_members_as_percent_of_their_mean_size": 4.7}, "LC-ωPBE-D3(BJ) against ωB97M-V": {"on_each_member's_sign": {"agree": 2, "disagree": 0}, "on_each_pair's_order": {"agree": 1, "disagree": 0}, "mean_difference": -3.1, "mean_absolute_difference_as_percent_of_the_mean_size": 10.1, "mean_absolute_difference_in_changes_between_members_as_percent_of_their_mean_size": 14.0}, "CCSD(T) against ωB97M-V": {"on_each_member's_sign": {"agree": 2, "disagree": 0}, "on_each_pair's_order": {"agree": 1, "disagree": 0}, "mean_difference": 0.0, "mean_absolute_difference_as_percent_of_the_mean_size": 0.7, "mean_absolute_difference_in_changes_between_members_as_percent_of_their_mean_size": 2.3}, "ωB97M-V in C-PCM against ωB97M-V": {"on_each_member's_sign": {"agree": 2, "disagree": 0}, "on_each_pair's_order": {"agree": 1, "disagree": 0}, "mean_difference": 2.0, "mean_absolute_difference_as_percent_of_the_mean_size": 6.5, "mean_absolute_difference_in_changes_between_members_as_percent_of_their_mean_size": 2.3}}}]}